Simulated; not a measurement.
{"formula": "V3MnGa", "space_group": "C2/m", "property": "magnetic ground state among collinear orders", "method": {"name": "r²SCAN", "program": "dft", "known_error": "On metals of V to Ni other than oxides and halides in our tests, it told rightly whether a magnet has a net moment or is an antiferromagnet in 82 of 96, made strong magnets' net moments 14% too large on average, and gave moments to 13 of 22 that have no magnetic order. Its competing phases and elements may have used any of our builds. Put on one zero, their energies agreed within 0.13 meV per atom in nine of ten, but about one magnetic run in fifty ended in another state."}, "notes": ["The moments are spins alone, and a site's is that within a sphere whose radius is about 0.4 of its atom's shortest bond.", "A label such as V1 counts that element's sites, in the structure's order.", "Plain r²SCAN's moments in the antiferromagnetic metals that we tested were about right where the measured ones are large, but 1 to 2 μB too high where those are about 2 μB or less. Plain r²SCAN also gives moments, small or large, to many metals that have no magnetic order.", "r²SCAN's large moments on V made several metals' volumes over 5% too large in our tests."], "caution": "Some of these results are doubtful; see the notes after them.", "structure": {"cell": {"a": 8.965, "b": 4.207, "c": 7.454, "beta": 103.58}, "sites": [["V", "4i", 0.0569, 0, 0.3602], ["V", "4i", 0.1484, 0, 0.0586], ["V", "4i", 0.2403, 0, 0.7529], ["Mn", "4i", 0.3435, 0, 0.4563], ["Ga", "4i", 0.4516, 0, 0.1602]], "relaxed_in": "r²SCAN", "starting_structure": "a calculated one from the Alexandria database"}, "values": {"magnetic_order": "antiferromagnetic", "kind_of_order_is_decided_in_this_method": true, "net_moment_μB_per_formula_unit": 0.0, "site_moments_μB": {"V1": [1.52, -1.52], "V2": [1.44, -1.44], "V3": [1.26, -1.26], "Mn": [2.73, -2.73]}, "list_of_orders": [{"order": "the ground state's order (spins opposed in all of the V1–V2 pairs at 2.51 Å, all of the Mn–V1 pairs at 2.53 Å, all of the V1–V1 pairs at 2.54 Å and none of the V2–V2 pairs at 2.56 Å)", "energy_meV_per_magnetic_atom": -19.3}, {"order": "spins opposed in all of the V1–V2 pairs at 2.51 Å, all of the Mn–V1 pairs at 2.53 Å, none of the V1–V1 pairs at 2.54 Å and none of the V2–V2 pairs at 2.56 Å", "energy_meV_per_magnetic_atom": 0}, {"order": "spins opposed in all of the V1–V2 pairs at 2.51 Å, all of the Mn–V1 pairs at 2.53 Å, all of the V1–V1 pairs at 2.54 Å and all of the V2–V2 pairs at 2.56 Å", "energy_meV_per_magnetic_atom": 0.4}]}, "ground_state": {"method": "r²SCAN", "program": "dft", "energy_above_hull_meV_per_atom": 100}, "notes_on_the_results": {"notes": ["By their coarse meshes of k-points, the list's energies can be several meV off.", "Spins are opposed in all of the Mn–V1 pairs at 2.50 Å and in all of the V1–V1 pairs at 2.53 Å.", "This is the lowest state found from 58 collinear starts. The list's distances and energies, per V or Mn atom, are from rougher runs with fewer k-points, on the structure relaxed from parallel spins. With the two compared states relaxed and with the full k-points, this state lies 28 meV per V or Mn atom below the state that parallel spins led to. Some spins of a parallel start turned over by themselves, so there is no relaxed parallel state to compare with. The list leaves out further states, from +22 up."]}}